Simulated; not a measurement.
{"material": "amorphous SiO₂/largely crystalline HfO₂ with an oxide layer of 50% Bi and 50% Sn, at 3.6×10¹⁴ cations/cm²", "family": "thinner and thicker dipole layers between amorphous silica and largely crystalline hafnia", "design": {"dopant": "Bi", "codopant": "Sn", "share": 50, "cations": 4}, "added_cations_1e14_per_cm2": {"Bi": 1.81, "Sn": 1.81}, "method": "Learned potentials made this structure. NEP89 quenched the two films, and PET-MAD relaxed them, and then, with every mass set to 25 u, melted the middle of the stack at 5000 K, held it at 3200 K for 4.5 ps, cooled it to 1400 K in 9 ps and then to 100 K, and relaxed it. r²SCAN at 500 eV (PAW, Γ point, dipole correction) then relaxed it for up to 12 steps, towards 0.12 eV/Å. Atoms tagged 0 stayed where the potentials put them, and those tagged 2 moved as one body. The undoped stacks' and crystalline oxides' values were calculated beforehand in the DFT code, with the same PAW files. A threshold shift is the vacuum step of a blank, which is the same stack with a layer of HfO₂, less this stack's. The blank's layer has as many cations as this one. What HSE06 adds to the blank is taken from a blank with eight. No cell was tested for whether bonds still join the silica to the hafnia.", "check_against_measurements": "At this dose the method failed its check. With La, Al and Y, mean shifts from the blank were 0.165 V off, where predicting no shift gives 0.166, though the three came out in the measured order. From the stack with no layer, which wasn't the check's zero, they were 0.05 V off. The measured values were interpolated or scaled from other doses, and the other elements and quantities are unchecked at this one. No measured shift was compared for Bi. No measured shift was compared for Sn.", "limits": "There is no silicon channel, gate metal or fixed charge, and the layer was put at the interface by hand. The potentials have no explicit long-range electrostatics. PET-MAD's energies favour large dipoles more than r²SCAN's do, so it probably exaggerates differences between layers. The slab's free faces can set its gap. The melt's height is fixed by an assumed volume for each oxide, which the added thickness mostly repeats.", "note": "This is one small glass. Its step scatters from glass to glass by 0.6 to 1.2 V, depending on the layer, so only the mean of many is a prediction. A state's shares are as the DFT code divides it among the atoms, and another division would give other shares.", "zero_of_the_shifts": "The blank only adds HfO₂ to HfO₂, which should shift nothing, yet its vacuum step lies 0.21 ± 0.05 V from that of the stack with no layer, for an unknown cause. So the zero of these shifts is unsure by about that much, and those from the blank were mostly more negative than the measured ones. This layer's mean shift is negative from the blank and positive from the stack with no layer, so the calculation doesn't show which way it moves a threshold.", "threshold_shift_of_all_cells_V": {"mean": -0.192, "standard_error": 0.061, "cells": 123, "mean_from_the_stack_with_no_layer": 0.01}, "r2SCAN": {"vacuum_step_hafnia_less_silica_eV": -0.207, "slab_gap_eV": 2.726, "highest_filled_state_shares": {"O": 0.96, "Si": 0.0, "Hf": 0.04, "Sn": 0.01, "Bi": 0.0}, "lowest_empty_state_shares": {"O": 0.4, "Si": 0.02, "Hf": 0.01, "Sn": 0.0, "Bi": 0.56}, "threshold_shift_V": -0.752, "largest_force_left_eV_per_angstrom": 0.104, "dopants": {"Bi": {"effective_coordination_number": 2.51, "oxygen_bond_angstrom": 2.096, "share_of_its_oxygens_on_Si": 0.8, "share_of_its_oxygens_on_Hf": 0.2}, "Sn": {"effective_coordination_number": 5.31, "oxygen_bond_angstrom": 2.048, "share_of_its_oxygens_on_Si": 0.1, "share_of_its_oxygens_on_Hf": 0.9}}, "Si_O_Si_bridges": 43, "oxygens_on_one_Si": 10, "O_O_bonds": 0}, "structure_from_the_learned_potentials": {"cell_angstrom": [10.5, 10.5, 28.0], "elements": "O O O Si O O Si Si O O O O O O Si O O Si Si O O O Si O O Si Si Si Si O O O Si Si O O O O O O O O O Si O Si O O O O O O Si Si Si O Si O Si O Si O O Si O Si Si O O O O O O O Hf O O O Hf O O O Hf O O O O Hf Hf Hf O Hf Hf Hf O Hf Hf O Hf O Hf Hf O O O Hf Hf O O O O O Hf O O O Hf O O O Hf Hf O Hf O Hf Hf O O O O O O O O O Hf O O O O O O O Sn Sn O Bi O O Bi O O O O", "tags": "00101011101100111000011000001111010101111000110011001100011111110000110021212221121112122211212111211121221221111212221222212111111222112222121211111111111", "positions_angstrom": [[1.993, 1.491, 8.89], [4.124, 2.274, 7.493], [3.568, 2.197, 12.148], [9.264, 4.665, 5.968], [8.296, 7.693, 10.858], [5.684, 2.677, 5.461], [5.553, 10.304, 9.37], [3.681, 3.62, 11.335], [8.853, 3.167, 9.651], [8.797, 4.752, 7.523], [6.165, 8.37, 12.446], [1.099, 5.835, 9.846], [2.145, 7.383, 7.953], [10.11, 0.345, 8.645], [6.404, 4.865, 10.84], [10.081, 8.844, 12.508], [3.531, 3.451, 9.748], [0.971, 0.713, 7.882], [4.201, 2.12, 5.887], [4.209, 0.537, 5.525], [8.827, 8.846, 5.978], [4.537, 10.277, 12.974], [8.47, 0.285, 9.211], [0.707, 1.694, 6.599], [6.186, 9.282, 5.957], [2.077, 8.446, 6.72], [9.853, 7.606, 6.288], [4.667, 9.713, 6.346], [5.072, 8.837, 13.586], [2.102, 0.171, 11.965], [7.746, 4.427, 11.638], [6.632, 4.52, 9.257], [0.854, 7.152, 8.917], [8.999, 3.461, 11.268], [7.365, 2.613, 7.592], [5.167, 4.15, 11.58], [4.688, 10.034, 7.934], [4.394, 0.357, 10.391], [0.838, 6.563, 12.451], [0.382, 8.268, 10.052], [0.652, 7.945, 14.814], [10.065, 7.369, 7.914], [2.804, 2.816, 5.314], [7.881, 3.848, 8.51], [6.887, 0.83, 9.71], [7.97, 2.6, 15.156], [1.689, 9.894, 7.325], [1.978, 3.761, 7.591], [9.073, 2.054, 12.056], [6.047, 6.412, 10.833], [3.549, 8.567, 6.045], [7.71, 10.076, 7.981], [3.674, 0.536, 11.834], [1.073, 5.35, 11.418], [2.926, 2.761, 8.46], [8.186, 3.61, 5.295], [1.425, 3.113, 6.206], [6.053, 8.833, 9.857], [9.607, 8.672, 10.962], [8.908, 10.101, 10.611], [6.668, 7.872, 11.003], [9.166, 1.465, 14.818], [6.772, 1.975, 14.189], [10.41, 7.511, 13.441], [9.304, 6.249, 5.552], [7.235, 2.443, 5.97], [7.643, 9.903, 6.371], [7.726, 0.898, 5.679], [10.404, 4.227, 11.548], [2.472, 4.59, 11.815], [0.268, 4.088, 5.635], [0.856, 7.983, 5.736], [8.406, 4.823, 22.652], [9.345, 8.323, 18.877], [1.862, 3.07, 22.276], [6.21, 5.823, 15.648], [8.404, 1.324, 22.648], [0.39, 10.071, 20.891], [9.777, 8.32, 21.178], [4.339, 1.288, 19.018], [7.244, 10.23, 17.17], [0.388, 3.072, 20.889], [2.553, 7.148, 15.375], [7.147, 4.693, 18.308], [9.528, 4.831, 19.113], [3.113, 10.078, 20.693], [4.115, 8.206, 19.1], [1.862, 10.071, 22.278], [1.863, 6.57, 22.272], [7.113, 6.571, 22.28], [1.728, 5.371, 15.106], [3.072, 3.007, 18.409], [4.528, 8.323, 21.175], [3.146, 9.87, 18.446], [3.157, 8.323, 22.644], [8.59, 10.34, 18.609], [2.747, 6.641, 18.679], [8.186, 7.682, 16.517], [7.109, 3.07, 22.277], [1.231, 6.66, 17.213], [8.497, 3.123, 18.505], [0.42, 8.491, 17.233], [0.714, 1.322, 22.704], [7.155, 1.47, 18.974], [3.157, 4.82, 22.643], [9.776, 1.321, 21.177], [0.7, 1.445, 16.62], [5.965, 8.325, 22.705], [5.638, 3.07, 20.887], [4.791, 10.003, 17.186], [9.687, 1.432, 19.076], [10.041, 10.289, 17.098], [5.816, 1.317, 17.553], [3.115, 6.573, 20.689], [2.28, 9.005, 16.596], [5.641, 6.573, 20.89], [4.524, 1.32, 21.177], [0.716, 4.824, 22.702], [3.818, 6.487, 16.886], [8.364, 10.071, 20.694], [7.112, 10.071, 22.277], [9.774, 4.822, 21.177], [8.407, 8.321, 22.65], [0.796, 4.688, 16.771], [0.716, 8.318, 22.703], [8.14, 5.967, 15.228], [8.338, 6.44, 18.418], [7.414, 2.508, 16.684], [8.986, 6.817, 13.673], [9.988, 3.022, 16.996], [8.42, 4.055, 14.696], [8.363, 6.571, 20.694], [0.391, 6.57, 20.883], [5.964, 4.821, 22.702], [1.837, 4.678, 18.553], [2.035, 3.046, 16.62], [4.528, 4.821, 21.173], [5.962, 1.32, 22.703], [3.11, 3.067, 20.69], [3.155, 1.323, 22.653], [4.261, 4.952, 19.038], [8.36, 3.075, 20.693], [1.966, 1.087, 18.159], [5.643, 10.072, 20.884], [5.424, 5.222, 17.389], [6.281, 8.531, 16.707], [6.334, 7.104, 18.134], [1.152, 1.743, 13.038], [6.073, 9.113, 14.825], [9.389, 5.616, 16.752], [7.974, 0.58, 13.256], [4.781, 3.16, 17.235], [1.553, 8.496, 18.908], [1.414, 0.919, 14.838], [3.874, 7.84, 13.999]]}, "structure_after_r2SCAN": {"cell_angstrom": [10.5, 10.5, 28.0], "elements": "O O O Si O O Si Si O O O O O O Si O O Si Si O O O Si O O Si Si Si Si O O O Si Si O O O O O O O O O Si O Si O O O O O O Si Si Si O Si O Si O Si O O Si O Si Si O O O O O O O Hf O O O Hf O O O Hf O O O O Hf Hf Hf O Hf Hf Hf O Hf Hf O Hf O Hf Hf O O O Hf Hf O O O O O Hf O O O Hf O O O Hf Hf O Hf O Hf Hf O O O O O O O O O Hf O O O O O O O Sn Sn O Bi O O Bi O O O O", "tags": "00101011101100111000011000001111010101111000110011001100011111110000110021212221121112122211212111211121221221111212221222212111111222112222121211111111111", "positions_angstrom": [[1.993, 1.491, 8.89], [4.124, 2.274, 7.493], [3.631, 2.168, 12.1], [9.264, 4.665, 5.968], [8.449, 7.662, 10.787], [5.684, 2.677, 5.461], [5.587, 10.268, 9.366], [3.729, 3.591, 11.318], [8.904, 3.236, 9.62], [8.797, 4.752, 7.523], [6.452, 8.536, 12.337], [1.088, 5.818, 9.806], [2.145, 7.383, 7.953], [10.11, 0.345, 8.645], [6.442, 4.895, 10.847], [10.273, 8.926, 12.459], [3.576, 3.436, 9.727], [0.971, 0.713, 7.882], [4.201, 2.12, 5.887], [4.209, 0.537, 5.525], [8.827, 8.846, 5.978], [4.846, 10.406, 13.004], [8.479, 0.276, 9.216], [0.707, 1.694, 6.599], [6.186, 9.282, 5.957], [2.077, 8.446, 6.72], [9.853, 7.606, 6.288], [4.667, 9.713, 6.346], [5.403, 8.939, 13.528], [2.304, 0.016, 12.166], [7.796, 4.48, 11.624], [6.643, 4.537, 9.259], [0.854, 7.152, 8.917], [9.047, 3.517, 11.239], [7.365, 2.613, 7.592], [5.201, 4.167, 11.558], [4.688, 10.034, 7.934], [4.446, 0.261, 10.422], [1.094, 6.638, 12.345], [0.474, 8.313, 10.014], [1.087, 8.012, 14.69], [10.065, 7.369, 7.914], [2.804, 2.816, 5.314], [7.881, 3.848, 8.51], [6.913, 0.815, 9.728], [8.44, 2.622, 15.003], [1.689, 9.894, 7.325], [1.978, 3.761, 7.591], [9.042, 2.076, 11.92], [6.127, 6.454, 10.873], [3.549, 8.567, 6.045], [7.71, 10.076, 7.981], [3.807, 0.516, 11.902], [1.147, 5.348, 11.383], [2.926, 2.761, 8.46], [8.186, 3.61, 5.295], [1.425, 3.113, 6.206], [6.164, 8.791, 9.755], [9.714, 8.693, 10.948], [8.942, 10.086, 10.605], [6.825, 7.888, 10.926], [9.455, 1.357, 14.508], [7.066, 2.138, 14.22], [10.745, 7.61, 13.365], [9.304, 6.249, 5.552], [7.235, 2.443, 5.97], [7.643, 9.903, 6.371], [7.726, 0.898, 5.679], [10.441, 4.28, 11.57], [2.515, 4.554, 11.766], [0.268, 4.088, 5.635], [0.856, 7.983, 5.736], [9.033, 4.945, 22.526], [9.905, 8.421, 18.727], [2.488, 3.192, 22.15], [6.717, 5.664, 15.457], [9.03, 1.446, 22.522], [1.017, 10.194, 20.765], [10.403, 8.443, 21.051], [4.973, 1.414, 18.909], [7.777, 10.268, 17.086], [1.015, 3.195, 20.763], [3.008, 7.192, 15.271], [7.722, 4.785, 18.17], [10.127, 4.95, 18.964], [3.74, 10.2, 20.567], [4.73, 8.346, 18.965], [2.489, 10.194, 22.152], [2.489, 6.692, 22.146], [7.74, 6.693, 22.154], [2.23, 5.415, 15.044], [3.702, 3.155, 18.359], [5.155, 8.445, 21.048], [3.72, 9.991, 18.35], [3.783, 8.445, 22.518], [9.149, 10.446, 18.488], [3.346, 6.778, 18.566], [8.562, 7.69, 16.35], [7.736, 3.193, 22.151], [1.813, 6.781, 17.103], [9.057, 3.241, 18.396], [0.995, 8.606, 17.147], [1.34, 1.444, 22.578], [7.76, 1.564, 18.855], [3.783, 4.943, 22.517], [10.403, 1.444, 21.051], [1.24, 1.582, 16.827], [6.592, 8.447, 22.579], [6.265, 3.192, 20.76], [5.327, 10.151, 17.053], [10.316, 1.543, 18.898], [10.574, 10.372, 16.984], [6.398, 1.42, 17.429], [3.742, 6.695, 20.562], [2.817, 9.142, 16.489], [6.268, 6.695, 20.764], [5.15, 1.443, 21.051], [1.342, 4.946, 22.576], [4.387, 6.617, 16.74], [8.991, 10.194, 20.567], [7.738, 10.194, 22.151], [10.401, 4.944, 21.051], [9.033, 8.444, 22.524], [1.34, 4.803, 16.761], [1.342, 8.441, 22.577], [8.632, 5.936, 15.136], [8.88, 6.552, 18.289], [8.031, 2.552, 16.576], [9.346, 6.87, 13.592], [10.527, 3.166, 16.898], [9.047, 4.031, 14.565], [8.99, 6.694, 20.568], [1.018, 6.693, 20.757], [6.591, 4.943, 22.575], [2.446, 4.845, 18.505], [2.587, 3.155, 16.66], [5.154, 4.943, 21.046], [6.589, 1.443, 22.577], [3.736, 3.189, 20.564], [3.782, 1.445, 22.526], [4.869, 5.06, 18.913], [8.987, 3.197, 20.567], [2.567, 1.224, 18.265], [6.269, 10.195, 20.758], [5.981, 5.29, 17.242], [6.736, 8.621, 16.631], [6.845, 7.147, 18.018], [1.144, 1.543, 13.162], [6.44, 9.165, 14.742], [9.957, 5.773, 16.632], [7.956, 0.642, 13.098], [5.369, 3.256, 17.126], [2.144, 8.607, 18.814], [1.806, 1.106, 14.973], [4.244, 7.885, 13.844]]}, "run_times": ["melt and quench of 2 cells with the learned potential PET-MAD, 64 runs (155 atoms): 1,879 to 5,284 s each on 4 vCPUs (AMD EPYC, Intel Xeon).", "r²SCAN relaxation, 128 runs (155 atoms): 81 to 1,087 s each on 16 vCPUs (AMD EPYC, Intel Xeon).", "HSE06 single point, 4 runs (155 atoms): 502 to 830 s each on 16 vCPUs (AMD EPYC, Intel Xeon)."]}